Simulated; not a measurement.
{"formula": "Ga7AlO12", "space_group": "P-1", "property": "point defect", "of": {"defect": "Mg on Ga's site", "site": ["Ga", "2i", 0.2768, 0.0415, 0.0368]}, "method": {"name": "HSE06 supercell at one k-point, with the atoms held where r²SCAN left them after a search in PBEsol, and corrected for its size", "program": "VASP 6.6.1, with our DFT code for the band gap and the permittivities, and pydefect 0.10.1 for the correction", "known_error": "Only two deep acceptors' levels were checked, which were 0.06 and 0.13 eV deeper than measured; it binds localised holes less deeply than our study in r²SCAN, by up to 2 eV in the widest gaps."}, "notes": ["Only the nearest neighbours are listed, so longer bonds may be left out.", "The remaining notes are on the crystal's structure and ground state.", "The gap in r²SCAN is typically 20 to 30% too narrow, by our tests."], "caution": "Some of these results are doubtful; see the notes after them.", "values": {"host_band_gap_eV": 4.38, "stable_charges": [0, -1], "further_charges_may_be_stable": true, "transition_levels": [{"charges": "0/-1", "above_valence_band_eV": 0.76, "below_conduction_band_eV": 3.62}]}, "structure": {"cell": {"a": 7.48, "b": 7.593, "c": 8.363, "alpha": 72.73, "beta": 75.3, "gamma": 67.4}, "sites": [["Ga", "2i", 0.0273, 0.291, 0.2881], ["Ga", "2i", 0.0935, 0.0899, 0.7048], ["Ga", "2i", 0.1635, 0.6586, 0.0444], ["Ga", "2i", 0.2259, 0.4576, 0.4614], ["Ga", "2i", 0.2768, 0.0415, 0.0368], ["Ga", "2i", 0.3427, 0.8434, 0.4545], ["Ga", "2i", 0.4102, 0.4113, 0.7969], ["Al", "2i", 0.4709, 0.21, 0.2102], ["O", "2i", 0.0376, 0.3103, 0.5267], ["O", "2i", 0.0516, 0.276, 0.0557], ["O", "2i", 0.1235, 0.8831, 0.618], ["O", "2i", 0.1249, 0.8677, 0.1315], ["O", "2i", 0.197, 0.4721, 0.6954], ["O", "2i", 0.2207, 0.4358, 0.2195], ["O", "2i", 0.2924, 0.0622, 0.2753], ["O", "2i", 0.3099, 0.0189, 0.8047], ["O", "2i", 0.3752, 0.6338, 0.3697], ["O", "2i", 0.3802, 0.6229, 0.878], ["O", "2i", 0.4496, 0.2231, 0.4359], ["O", "2i", 0.4619, 0.1936, 0.9779]], "relaxed_in": "r²SCAN", "starting_structure": "an ordered model of a disordered alloy, made by putting other elements into a structure from the Materials Project or the Crystallography Open Database and relaxing it with the learned potential PET-OMat"}, "ground_state": {"method": "r²SCAN", "program": "our DFT code", "energy_above_hull_meV_per_atom": 2, "magnetic_order": "none"}, "notes_on_the_results": {"notes": ["Charges from +1 to −1 were calculated, in a supercell of 120 atoms whose images lie 9.7 Å apart. There, at one mean-value k-point, away from Γ, VASP relaxed ten defect structures with PBEsol, and then, with r²SCAN, the best at each charge that the defect held. A relaxation stops, often at its first step in the second functional, once it is predicted to gain under 4 meV more in the first or 8 meV in the second, and that gain is counted. One that runs out of steps may have up to 50 meV left. The size correction (after Kumagai and Oba) uses a static permittivity of 9.6 to 12.1 by axis. Of three sites it is on the one that is lowest at a charge of −1, by 0.33 and 0.33 eV in PBEsol. Its other charges were started only there, and on another site its levels may differ. Of the seven sites that Ga has, only three were calculated.", "VASP then ran HSE06 on three of the defect's structures and on the perfect cell, with the atoms held. Those are the states that were stable in r²SCAN or might become so, and the hybrid hasn't tested any other charge. The valence-band top is the perfect cell's highest level, moved by r²SCAN's step from its k-point to the true top, and the gap of 4.4 eV is HSE06's by our DFT code.", "As the Fermi level rises through the gap, the defect's charge goes from 0 to −1. (0/−1) lies 0.76 eV above the valence-band top and 3.62 eV below the conduction-band bottom. No positive state was found to be stable in the gap (but no starting structure put a second hole into the first one's distortion).", "Counting from the valence-band top, the study from r²SCAN's energies, in the same gap, has (0/−1) at 1.30 eV. That study's energy at a charge of 0 isn't plain r²SCAN's, whose self-interaction tends to spread a carrier. The trapped hole's energy is taken from its orbital, as calculated in the same structure without that carrier.", "At a charge of −1, it has 6 O at 1.98 to 2.14 Å, where Ga had 6 O at 1.93 to 2.08 Å. At a charge of 0, with one unpaired electron and 78% of the atoms' spin on one O, it has 6 O at 1.97 to 2.13 Å, where Ga had 6 O at 1.93 to 2.08 Å.", "With self-interaction taken out, the study in r²SCAN traps a hole 1.30 eV from the valence-band top, at a charge of 0. Methods can differ by half an eV or more on such a carrier, even on one structure.", "HSE06 often makes so wide a gap too narrow, by a few tenths of an eV or, in the widest, by over 2 eV, so levels may lie further from one edge or both than is given, and one just inside the true gap may be missed."]}, "run_times": {"this_property": ["Our DFT code, r²SCAN single point (40 atoms, 3×3×3 k-mesh): 16 s on 4 vCPUs (AMD EPYC 9R45).", "Our DFT code, HSE06 single point with band energies (40 atoms, 18 k-points, bands at 1 k-point): 4.1 min on 16 vCPUs (AMD EPYC).", "Our DFT code, r²SCAN single point with band energies (40 atoms, 48 k-points, bands at 4 k-points): 19 s on 16 vCPUs (AMD EPYC).", "Our DFT code, r²SCAN DFPT Γ-point phonons, permittivity and Born charges with their ground state (40 atoms, 3×3×3 k-mesh, further k-points of its own for the field's response): 4.3 min on 16 vCPUs (AMD EPYC).", "pydefect, finite-size charge corrections, 19 runs: 2 to 5 s each on 4 vCPUs, summing to 52 s.", "Its runs, timed or not, include those on the perfect crystal, and the semilocal search for the defect's structures."]}}